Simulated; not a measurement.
{"formula": "Mg2HgSe3", "space_group": "Cc", "property": "infrared spectrum", "method": {"name": "r²SCAN+rVV10, from the harmonic vibrations at Γ and the Born charges, with the response to a field in r²SCAN", "program": "dft", "known_error": "In our tests of r²SCAN on 200 measured infrared and Raman lines of 41 crystals, half of the frequencies were within 1.6% and nine in ten within 7%, soft ones worst, but no intensity was compared with a measurement."}, "notes": ["By symmetry, the optical modes are 16A′ + 17A″, seen in both Raman and infrared spectra.", "Only a few kinds of bond are examined in naming a mode's motion, so it may also stretch others.", "The lines are at their harmonic, transverse frequencies. Stability away from Γ wasn't calculated. Intensities are areas, averaged over directions and for a mole of the formula as it's written. A relative one has the largest as 100. Brackets give the direction of the field that is absorbed. Only the main shares of the kinetic energy are given.", "The values leave out spin–orbit coupling.", "The remaining notes are on the crystal's structure and ground state.", "The gap in r²SCAN+rVV10 is typically 20 to 30% too narrow, by our tests."], "caution": "Some of these results are doubtful; see the notes after them.", "values": {"infrared_active_lines": 33, "strongest_line_cm-1": 282, "its_intensity_km_per_mol": 308, "total_intensity_km_per_mol": 1520, "highest_polar_longitudinal_frequency_cm-1": 325, "lines": [{"frequency_cm-1": 27, "symmetry": "A″ (∥ b)", "relative_intensity": 0, "raman_active": true, "kinetic_energy": "Hg 75%, Se 22%"}, {"frequency_cm-1": 28, "symmetry": "A′ (⊥ b)", "relative_intensity": 0, "raman_active": true, "kinetic_energy": "Hg 71%, Se 25%"}, {"frequency_cm-1": 39, "symmetry": "A″ (∥ b)", "relative_intensity": 0, "raman_active": true, "kinetic_energy": "Hg 70%, Se 25%"}, {"frequency_cm-1": 41, "symmetry": "A′ (⊥ b)", "relative_intensity": 3, "raman_active": true, "kinetic_energy": "Se 45%, Hg 41%"}, {"frequency_cm-1": 53, "symmetry": "A′ (⊥ b)", "relative_intensity": 3, "raman_active": true, "kinetic_energy": "Se 52%, Hg 31%, Mg 17%"}, {"frequency_cm-1": 61, "symmetry": "A″ (∥ b)", "relative_intensity": 4, "raman_active": true, "kinetic_energy": "Se 49%, Hg 36%, Mg 15%"}, {"frequency_cm-1": 71, "symmetry": "A″ (∥ b)", "relative_intensity": 0, "raman_active": true, "kinetic_energy": "Se 64%, Mg 22%"}, {"frequency_cm-1": 77, "symmetry": "A′ (⊥ b)", "relative_intensity": 0, "raman_active": true, "kinetic_energy": "Se 67%, Mg 21%"}, {"frequency_cm-1": 88, "symmetry": "A′ (⊥ b)", "relative_intensity": 2, "raman_active": true, "kinetic_energy": "Se 71%, Mg 21%"}, {"frequency_cm-1": 92, "symmetry": "A″ (∥ b)", "relative_intensity": 0, "raman_active": true, "kinetic_energy": "Se 73%, Mg 22%"}, {"frequency_cm-1": 137, "symmetry": "A′ (⊥ b)", "relative_intensity": 16, "raman_active": true, "kinetic_energy": "Se 74%, Hg 20%", "motion": "stretches Hg–Se"}, {"frequency_cm-1": 137, "symmetry": "A″ (∥ b)", "relative_intensity": 3, "raman_active": true, "kinetic_energy": "Se 68%, Hg 22%", "motion": "stretches Hg–Se"}, {"frequency_cm-1": 148, "symmetry": "A″ (∥ b)", "relative_intensity": 0, "raman_active": true, "kinetic_energy": "Se 82%", "motion": "stretches Hg–Se"}, {"frequency_cm-1": 149, "symmetry": "A′ (⊥ b)", "relative_intensity": 14, "raman_active": true, "kinetic_energy": "Se 80%", "motion": "stretches Hg–Se"}, {"frequency_cm-1": 155, "symmetry": "A″ (∥ b)", "relative_intensity": 13, "raman_active": true, "kinetic_energy": "Se 84%", "motion": "stretches Hg–Se"}, {"frequency_cm-1": 159, "symmetry": "A′ (⊥ b)", "relative_intensity": 12, "raman_active": true, "kinetic_energy": "Se 89%", "motion": "stretches Hg–Se"}, {"frequency_cm-1": 162, "symmetry": "A″ (∥ b)", "relative_intensity": 5, "raman_active": true, "kinetic_energy": "Se 97%", "motion": "stretches Hg–Se"}, {"frequency_cm-1": 163, "symmetry": "A′ (⊥ b)", "relative_intensity": 2, "raman_active": true, "kinetic_energy": "Se 93%", "motion": "stretches Hg–Se"}, {"frequency_cm-1": 166, "symmetry": "A″ (∥ b)", "relative_intensity": 0, "raman_active": true, "kinetic_energy": "Se 95%"}, {"frequency_cm-1": 167, "symmetry": "A′ (⊥ b)", "relative_intensity": 11, "raman_active": true, "kinetic_energy": "Se 95%"}, {"frequency_cm-1": 176, "symmetry": "A″ (∥ b)", "relative_intensity": 0, "raman_active": true, "kinetic_energy": "Se 95%", "motion": "stretches Hg–Se"}, {"frequency_cm-1": 272, "symmetry": "A″ (∥ b)", "relative_intensity": 13, "raman_active": true, "kinetic_energy": "Mg 83%, Se 17%", "motion": "stretches Mg–Se"}, {"frequency_cm-1": 274, "symmetry": "A′ (⊥ b)", "relative_intensity": 27, "raman_active": true, "kinetic_energy": "Mg 85%", "motion": "stretches Mg–Se"}, {"frequency_cm-1": 274, "symmetry": "A″ (∥ b)", "relative_intensity": 2, "raman_active": true, "kinetic_energy": "Mg 79%, Se 21%", "motion": "stretches Mg–Se"}, {"frequency_cm-1": 278, "symmetry": "A′ (⊥ b)", "relative_intensity": 0, "raman_active": true, "kinetic_energy": "Mg 80%, Se 20%", "motion": "stretches Mg–Se"}, {"frequency_cm-1": 280, "symmetry": "A″ (∥ b)", "relative_intensity": 16, "raman_active": true, "kinetic_energy": "Mg 82%, Se 18%", "motion": "stretches Mg–Se"}, {"frequency_cm-1": 281, "symmetry": "A′ (⊥ b)", "relative_intensity": 50, "raman_active": true, "kinetic_energy": "Mg 81%, Se 19%", "motion": "stretches Mg–Se"}, {"frequency_cm-1": 282, "symmetry": "A′ (⊥ b)", "relative_intensity": 100, "raman_active": true, "kinetic_energy": "Mg 79%, Se 21%", "motion": "stretches Mg–Se"}, {"frequency_cm-1": 283, "symmetry": "A″ (∥ b)", "relative_intensity": 98, "raman_active": true, "kinetic_energy": "Mg 78%, Se 22%", "motion": "stretches Mg–Se"}, {"frequency_cm-1": 286, "symmetry": "A′ (⊥ b)", "relative_intensity": 68, "raman_active": true, "kinetic_energy": "Mg 80%, Se 20%", "motion": "stretches Mg–Se"}, {"frequency_cm-1": 288, "symmetry": "A″ (∥ b)", "relative_intensity": 9, "raman_active": true, "kinetic_energy": "Mg 86%", "motion": "stretches Mg–Se"}, {"frequency_cm-1": 289, "symmetry": "A′ (⊥ b)", "relative_intensity": 18, "raman_active": true, "kinetic_energy": "Mg 82%, Se 18%", "motion": "stretches Mg–Se"}, {"frequency_cm-1": 303, "symmetry": "A″ (∥ b)", "relative_intensity": 1, "raman_active": true, "kinetic_energy": "Mg 94%", "motion": "stretches Mg–Se"}]}, "structure": {"cell": {"a": 7.337, "b": 12.709, "c": 7.361, "beta": 109.6}, "sites": [["Mg", "4a", 0, 0.0821, 0], ["Mg", "4a", 0.0043, 0.2491, 0.5003], ["Hg", "4a", 0.0036, 0.4137, -0.0001], ["Se", "4a", 0.3707, 0.0876, 0.116], ["Se", "4a", 0.3745, 0.2571, 0.6309], ["Se", "4a", 0.3896, 0.4161, 0.1309]], "relaxed_in": "r²SCAN+rVV10", "starting_structure": "a calculated one from the Alexandria database"}, "ground_state": {"method": "r²SCAN+rVV10", "program": "dft", "energy_above_hull_meV_per_atom": 33, "magnetic_order": "none"}, "notes_on_the_results": {"notes": ["The second strongest line, at 283 cm⁻¹, is 98% as strong as the strongest, so a small error could make them change places.", "The Born charges, as means over directions and each element's atoms, are 1.93 for Mg, 2.51 for Hg and −2.12 for Se."]}, "run_times": {"this_property": ["r²SCAN+rVV10 finite-difference Γ-point phonons with their ground state (12 atoms, 60 k-points): 3.4 min on 16 vCPUs (AMD EPYC).", "r²SCAN DFPT permittivity and Born charges with their ground state (12 atoms, 60 k-points, further k-points of its own for the field's response): 81 s on 16 vCPUs (AMD EPYC).", "Together these used 76 vCPU-minutes."]}}